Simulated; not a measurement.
{"material": "amorphous SiO₂/largely crystalline HfO₂ with an oxide layer of 75% P and 25% Nb", "family": "dipole layers between amorphous silica and largely crystalline hafnia", "design": {"dopant": "Nb", "codopant": "P", "share": 75}, "added_cations_1e14_per_cm2": {"Nb": 1.81, "P": 5.44}, "method": "Learned potentials made this structure. NEP89 quenched the two films, and PET-MAD relaxed them, and then, with every mass set to 25 u, melted the middle of the stack at 5000 K, held it at 3200 K for 4.5 ps, cooled it to 1400 K in 9 ps and then to 100 K, and relaxed it. r²SCAN at 500 eV (PAW, Γ point, dipole correction) then relaxed it for up to 12 steps, towards 0.12 eV/Å. Atoms tagged 0 stayed where the potentials put them, and those tagged 2 moved as one body. The undoped stacks' and crystalline oxides' values were calculated beforehand in the DFT code, with the same PAW files. A threshold shift is the vacuum step of a blank, which is the same stack with a layer of HfO₂, less this stack's. Each film's order is measured by the strongest Bragg peak of its outermost 12 cations, which is 1 in a perfect crystal. With only that many atoms, even a glass has a sizeable peak by chance. They are mostly atoms that are held during the melt, so either film can be less ordered nearer the layer. A cell counts only if a chain of bonds to oxygen joins the silica to the hafnia. By our own rule, a bond is within 1.25 times the sum of two covalent radii, or 3.1 Å for Ag, Cd, Hg, Tl, Pb, Bi and Po. This test wasn't applied to the blank's cells, or to those of the check against measurements. In trials with P alone, no chain of bonds joined the silica to the hafnia in 3 of 16 cells. The shift of such a cell is that of two separate faces with the oxide between them, and not of a bonded gate stack.", "check_against_measurements": "This method missed its check: for six elements, differences between mean shifts were 0.32 V off, where 0.25 was allowed and predicting no change gives 0.44. That supports a large change's direction, and not its size. The other quantities are unchecked. No measured shift was compared for Nb. No measured shift was compared for P.", "limits": "There is no silicon channel, gate metal or fixed charge, and the layer was put at the interface by hand. The potentials have no explicit long-range electrostatics. PET-MAD's energies favour large dipoles more than r²SCAN's do, so it probably exaggerates differences between layers. The slab's free faces can set its gap. The melt's height is fixed by an assumed volume for each oxide, which the added thickness mostly repeats.", "zero_of_the_shifts": "The blank only adds HfO₂ to HfO₂, which should shift nothing, yet its vacuum step lies 0.26 ± 0.05 V from that of the stack with no layer, for an unknown cause. So the zero of these shifts is unsure by about that much, and those from the blank were mostly more negative than the measured ones.", "threshold_shift_of_all_cells_V": {"mean": -0.595, "standard_error": 0.086, "cells": 114, "mean_from_the_stack_with_no_layer": -0.318}, "r2SCAN": {"vacuum_step_hafnia_less_silica_eV": -0.191, "slab_gap_eV": 2.63, "highest_filled_state_shares": {"O": 0.95, "Si": 0.0, "Hf": 0.05, "Nb": 0.0, "P": 0.0}, "lowest_empty_state_shares": {"O": 0.32, "Si": 0.0, "Hf": 0.01, "Nb": 0.64, "P": 0.03}, "threshold_shift_V": -1.178, "largest_force_left_eV_per_angstrom": 0.056, "dopants": {"Nb": {"effective_coordination_number": 4.12, "oxygen_bond_angstrom": 1.909, "share_of_its_oxygens_on_Si": 0.1, "share_of_its_oxygens_on_Hf": 0.3}, "P": {"effective_coordination_number": 3.93, "oxygen_bond_angstrom": 1.535, "share_of_its_oxygens_on_Si": 0.13, "share_of_its_oxygens_on_Hf": 0.61}}, "strongest_Bragg_peak_of_the_outermost": {"Hf": 1.0, "Si": 0.49}, "fewest_bonds_to_cut_to_part_the_films": 4, "Si_O_Si_bridges": 46, "oxygens_on_one_Si": 4, "O_O_bonds": 0}, "structure_from_the_learned_potentials": {"cell_angstrom": [10.5, 10.5, 30.0], "elements": "O O Si O O O O Si Si O O Si O O O Si O O Si Si Si O O Si O O O Si O O Si Si O O O O O Si Si O O O Si Si O O Si O O Si O O O O O O O O O Si O Si Si O O O O Si Si O O Si Hf O O O Hf Hf O O O Hf O Hf O Hf Hf O O Hf Hf O O O O Hf O O O O Hf Hf O Hf Hf O O O O O O O O O Hf Hf Hf Hf O O O O O Hf O O Hf O O O O Hf O O O Hf Hf O O O Hf O O O O O Nb O O O P P O P P P O O O O O O O O Nb O P O O O O O", "tags": "1000101110101100011011011111001100111011010100010001010111100101000010001122121211112122222221222112121221121122111212221221111111121222112212211111111111111111111111111111", "positions_angstrom": [[9.928, 2.62, 10.648], [0.514, 7.755, 7.907], [7.578, 5.099, 5.946], [5.448, 2.96, 7.3], [10.462, 10.418, 10.758], [6.96, 9.418, 5.728], [9.201, 7.955, 11.285], [8.875, 3.581, 11.443], [2.587, 0.596, 9.28], [1.35, 4.02, 5.361], [1.604, 9.818, 13.072], [0.034, 3.964, 6.346], [1.293, 1.561, 9.232], [4.11, 9.285, 12.539], [3.249, 5.728, 5.592], [6.077, 6.374, 8.199], [7.47, 6.648, 5.372], [9.793, 6.183, 9.531], [10.333, 1.267, 9.83], [3.808, 7.034, 6.356], [5.926, 3.175, 10.676], [7.539, 3.371, 10.589], [5.039, 7.69, 5.527], [0.231, 10.298, 13.75], [0.84, 6.309, 11.703], [7.983, 10.334, 10.571], [5.908, 1.531, 10.465], [5.19, 5.865, 11.184], [6.71, 7.757, 7.632], [0.316, 5.029, 7.537], [6.556, 0.183, 9.787], [2.678, 9.548, 11.864], [4.504, 6.445, 7.73], [2.979, 3.756, 7.433], [1.654, 8.739, 16.883], [2.84, 0.283, 10.847], [9.029, 5.178, 11.711], [4.164, 3.02, 8.257], [9.818, 6.452, 11.112], [9.396, 9.836, 12.971], [4.05, 3.232, 5.109], [1.952, 6.139, 9.345], [5.555, 2.891, 5.693], [9.19, 9.582, 11.366], [9.461, 0.794, 8.54], [3.743, 1.508, 8.665], [9.966, 0.881, 7.01], [5.721, 9.416, 10.486], [0.534, 10.145, 6.698], [2.902, 4.169, 5.841], [2.411, 9.718, 8.437], [5.992, 6.138, 9.783], [6.595, 4.036, 5.181], [8.342, 1.38, 14.669], [0.008, 2.388, 6.733], [6.594, 9.106, 13.258], [5.671, 7.158, 12.034], [3.565, 5.93, 11.285], [2.293, 8.255, 10.979], [0.559, 6.25, 8.548], [9.084, 4.483, 5.78], [5.558, 8.779, 12.01], [1.488, 8.949, 7.351], [4.776, 3.677, 9.607], [8.576, 0.774, 6.2], [6.12, 1.372, 5.518], [6.996, 5.216, 7.481], [7.029, 0.372, 6.454], [2.204, 6.649, 10.863], [2.605, 8.134, 6.465], [6.599, 0.377, 8.079], [6.583, 7.89, 6.008], [9.357, 3.195, 17.59], [9.579, 2.023, 19.329], [6.468, 5.528, 24.883], [1.549, 0.28, 23.077], [3.762, 3.923, 20.75], [2.66, 9.027, 23.359], [2.893, 1.52, 18.495], [9.326, 3.778, 22.879], [8.151, 5.458, 21.19], [9.084, 3.585, 20.691], [10.008, 4.569, 19.042], [9.691, 0.032, 19.729], [4.025, 2.03, 24.847], [6.588, 5.567, 19.56], [0.073, 0.276, 24.464], [4.079, 0.28, 22.883], [9.274, 2.029, 24.838], [2.663, 2.029, 23.368], [7.91, 5.527, 23.355], [9.272, 5.532, 24.835], [6.469, 9.023, 24.884], [5.239, 5.451, 21.0], [1.216, 2.028, 24.891], [5.324, 0.274, 24.468], [4.076, 3.777, 22.884], [8.644, 9.145, 20.992], [8.667, 5.205, 16.778], [6.795, 3.775, 23.076], [9.167, 7.31, 20.788], [5.323, 7.274, 24.462], [6.078, 0.18, 15.414], [5.324, 3.776, 24.469], [7.911, 2.026, 23.361], [1.457, 5.777, 17.609], [2.716, 5.642, 21.298], [1.546, 3.778, 23.078], [0.22, 7.395, 19.655], [5.188, 0.328, 20.166], [9.323, 7.276, 22.872], [6.796, 0.276, 23.074], [3.022, 2.047, 21.289], [3.021, 8.922, 21.26], [5.973, 9.403, 19.045], [0.071, 3.777, 24.467], [6.694, 1.947, 19.211], [2.66, 5.529, 23.361], [1.215, 5.53, 24.885], [9.327, 0.281, 22.876], [0.893, 2.668, 17.447], [4.074, 7.275, 22.877], [6.468, 2.024, 24.888], [3.082, 0.287, 20.372], [7.624, 0.033, 19.038], [1.059, 0.059, 20.177], [3.645, 8.386, 16.912], [5.898, 7.62, 20.007], [3.835, 8.74, 18.83], [5.214, 3.262, 19.538], [7.689, 3.838, 19.202], [0.071, 7.277, 24.459], [3.671, 5.758, 18.956], [1.542, 7.278, 23.067], [4.026, 9.025, 24.834], [7.91, 9.026, 23.353], [10.069, 6.368, 18.091], [5.818, 8.657, 17.047], [6.794, 7.277, 23.066], [1.217, 9.024, 24.884], [3.939, 7.18, 20.707], [9.275, 9.028, 24.829], [4.024, 5.53, 24.839], [3.692, 10.352, 16.2], [9.812, 3.216, 15.422], [5.436, 0.717, 17.801], [6.238, 8.546, 15.105], [3.586, 6.329, 16.569], [9.858, 7.85, 16.629], [2.031, 3.635, 19.536], [0.193, 9.124, 16.687], [9.49, 2.313, 14.27], [7.588, 2.309, 17.221], [7.214, 5.496, 16.283], [2.943, 5.446, 17.639], [2.165, 2.825, 18.259], [7.188, 6.82, 15.448], [0.214, 1.453, 13.821], [7.77, 2.155, 21.139], [8.995, 3.078, 13.015], [5.602, 4.398, 11.766], [0.091, 9.834, 15.298], [6.154, 2.377, 13.406], [4.825, 2.165, 15.883], [6.622, 2.387, 15.044], [8.24, 6.808, 19.028], [4.924, 0.705, 16.377], [4.584, 8.073, 14.897], [10.152, 10.056, 17.756], [6.823, 4.348, 15.318], [3.088, 3.89, 17.338], [6.27, 5.577, 17.466]]}, "structure_after_r2SCAN": {"cell_angstrom": [10.5, 10.5, 30.0], "elements": "O O Si O O O O Si Si O O Si O O O Si O O Si Si Si O O Si O O O Si O O Si Si O O O O O Si Si O O O Si Si O O Si O O Si O O O O O O O O O Si O Si Si O O O O Si Si O O Si Hf O O O Hf Hf O O O Hf O Hf O Hf Hf O O Hf Hf O O O O Hf O O O O Hf Hf O Hf Hf O O O O O O O O O Hf Hf Hf Hf O O O O O Hf O O Hf O O O O Hf O O O Hf Hf O O O Hf O O O O O Nb O O O P P O P P P O O O O O O O O Nb O P O O O O O", "tags": "1000101110101100011011011111001100111011010100010001010111100101000010001122121211112122222221222112121221121122111212221221111111121222112212211111111111111111111111111111", "positions_angstrom": [[9.919, 2.688, 10.544], [0.514, 7.755, 7.907], [7.578, 5.099, 5.946], [5.448, 2.96, 7.3], [10.446, 10.456, 10.742], [6.96, 9.418, 5.728], [9.172, 7.971, 11.194], [8.834, 3.617, 11.336], [2.574, 0.609, 9.264], [1.35, 4.02, 5.361], [1.595, 9.856, 13.038], [0.034, 3.964, 6.346], [1.286, 1.576, 9.186], [4.134, 9.404, 12.497], [3.249, 5.728, 5.592], [6.077, 6.374, 8.199], [7.47, 6.648, 5.372], [9.79, 6.161, 9.516], [10.333, 1.299, 9.81], [3.808, 7.034, 6.356], [5.917, 3.191, 10.68], [7.512, 3.448, 10.455], [5.039, 7.69, 5.527], [0.2, 10.323, 13.678], [0.82, 6.367, 11.683], [7.965, 10.358, 10.547], [5.917, 1.553, 10.445], [5.16, 5.879, 11.168], [6.71, 7.757, 7.632], [0.316, 5.029, 7.537], [6.543, 0.203, 9.769], [2.684, 9.593, 11.851], [4.504, 6.445, 7.73], [2.979, 3.756, 7.433], [1.481, 8.666, 16.784], [2.803, 0.325, 10.83], [9.023, 5.193, 11.692], [4.164, 3.02, 8.257], [9.8, 6.472, 11.091], [9.383, 9.795, 12.917], [4.05, 3.232, 5.109], [1.95, 6.168, 9.342], [5.555, 2.891, 5.693], [9.168, 9.595, 11.32], [9.461, 0.794, 8.54], [3.743, 1.508, 8.665], [9.966, 0.881, 7.01], [5.7, 9.429, 10.411], [0.534, 10.145, 6.698], [2.902, 4.169, 5.841], [2.411, 9.718, 8.437], [5.983, 6.141, 9.774], [6.595, 4.036, 5.181], [8.213, 1.328, 14.508], [0.008, 2.388, 6.733], [6.611, 9.132, 13.146], [5.59, 7.202, 11.984], [3.534, 5.897, 11.272], [2.346, 8.272, 10.985], [0.559, 6.25, 8.548], [9.084, 4.483, 5.78], [5.544, 8.824, 11.945], [1.488, 8.949, 7.351], [4.752, 3.679, 9.61], [8.576, 0.774, 6.2], [6.12, 1.372, 5.518], [6.996, 5.216, 7.481], [7.029, 0.372, 6.454], [2.201, 6.672, 10.864], [2.605, 8.134, 6.465], [6.599, 0.377, 8.079], [6.583, 7.89, 6.008], [9.116, 3.166, 17.376], [9.304, 2.018, 19.112], [6.137, 5.506, 24.612], [1.218, 0.258, 22.806], [3.471, 3.895, 20.487], [2.329, 9.005, 23.088], [2.641, 1.475, 18.22], [8.995, 3.756, 22.607], [7.841, 5.453, 20.921], [8.77, 3.58, 20.442], [9.736, 4.553, 18.824], [9.41, 0.038, 19.546], [3.695, 2.008, 24.576], [6.326, 5.573, 19.302], [-0.257, 0.255, 24.193], [3.748, 0.259, 22.612], [8.944, 2.008, 24.567], [2.332, 2.008, 23.096], [7.579, 5.505, 23.084], [8.942, 5.511, 24.563], [6.139, 9.001, 24.612], [4.948, 5.413, 20.712], [0.886, 2.006, 24.62], [4.994, 0.252, 24.197], [3.746, 3.755, 22.612], [8.341, 9.117, 20.724], [8.447, 5.156, 16.568], [6.465, 3.753, 22.805], [8.889, 7.294, 20.525], [4.992, 7.253, 24.19], [5.918, 0.146, 15.215], [4.993, 3.754, 24.198], [7.581, 2.005, 23.09], [1.18, 5.707, 17.299], [2.42, 5.62, 21.018], [1.216, 3.756, 22.806], [-0.038, 7.36, 19.421], [4.928, 0.301, 19.922], [8.993, 7.255, 22.601], [6.465, 0.254, 22.802], [2.698, 2.031, 21.024], [2.725, 8.889, 20.975], [5.75, 9.376, 18.838], [-0.26, 3.756, 24.195], [6.392, 1.928, 18.959], [2.329, 5.508, 23.09], [0.885, 5.508, 24.614], [8.997, 0.26, 22.605], [0.63, 2.614, 17.203], [3.743, 7.253, 22.606], [6.138, 2.002, 24.616], [2.817, 0.272, 20.136], [7.377, 0.038, 18.76], [0.79, 0.053, 19.933], [3.468, 8.322, 16.65], [5.652, 7.591, 19.797], [3.655, 8.69, 18.551], [4.893, 3.193, 19.272], [7.392, 3.818, 18.941], [-0.26, 7.255, 24.187], [3.38, 5.736, 18.661], [1.212, 7.256, 22.795], [3.695, 9.004, 24.562], [7.579, 9.004, 23.082], [9.834, 6.338, 17.856], [5.66, 8.621, 16.846], [6.463, 7.255, 22.795], [0.887, 9.002, 24.612], [3.654, 7.153, 20.443], [8.944, 9.006, 24.558], [3.694, 5.508, 24.568], [3.499, 10.273, 15.885], [9.61, 3.235, 15.234], [5.158, 0.683, 17.547], [6.141, 8.506, 14.954], [3.32, 6.277, 16.272], [9.686, 7.834, 16.384], [1.775, 3.608, 19.249], [0.036, 9.089, 16.554], [9.341, 2.278, 14.12], [7.34, 2.3, 16.939], [7.008, 5.445, 16.046], [2.67, 5.397, 17.344], [1.918, 2.782, 17.987], [7.065, 6.77, 15.233], [0.113, 1.471, 13.702], [7.461, 2.138, 20.871], [8.857, 3.009, 12.849], [5.603, 4.428, 11.749], [0.04, 9.89, 15.218], [6.11, 2.358, 13.165], [4.603, 2.088, 15.564], [6.451, 2.326, 14.849], [7.988, 6.808, 18.76], [4.707, 0.649, 16.109], [4.503, 8.004, 14.673], [9.932, 9.984, 17.613], [6.621, 4.308, 15.076], [2.827, 3.841, 17.049], [6.032, 5.557, 17.201]]}, "notes_on_the_results": {"note": "This is one small cell. Its step scatters from cell to cell by 0.6 to 1.2 V, depending on the layer, so only the mean of many is a prediction. A state's shares are as the DFT code divides it among the atoms, and another division would give other shares. In 30 of the 114 cells in the mean, cutting 3 bonds or fewer would part the two films. The other 84 have a mean shift of −0.62 ± 0.10 V."}, "run_times": ["melt and quench of 2 cells with the learned potential PET-MAD, 64 runs (172 atoms): 2,128 to 6,033 s each on 4 vCPUs (AMD EPYC, Intel Xeon).", "r²SCAN relaxation, 127 runs (172 atoms): 105 to 955 s each on 16 vCPUs (AMD EPYC, Intel Xeon).", "HSE06 single point, 3 runs (172 atoms): 422 to 523 s each on 16 vCPUs (AMD EPYC, Intel Xeon)."]}